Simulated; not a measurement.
{"formula": "Na2ZnMnO4", "space_group": "P2/m", "property": "magnetic ground state among collinear orders", "method": {"name": "r²SCAN+U (U = 1.7 eV on Mn)", "program": "dft", "known_error": "On oxides and halides with a U in our tests, it told rightly whether a magnet has a net moment or is an antiferromagnet in 158 of 184, missed measured ordered moments by 0.3 μB on average, and gave an order to 10 of 11 that really have none. Its competing phases and elements may have used any of our builds. Put on one zero, their energies agreed within 0.13 meV per atom in nine of ten, but about one magnetic run in fifty ended in another state."}, "notes": ["The moments are spins alone, and a site's is that within a sphere whose radius is about 0.4 of its atom's shortest bond.", "A label such as O2 counts that element's sites, in the structure's order.", "In our tests on oxides, the gap in r²SCAN with a U missed measured ones by 0.5 eV on average, and was about as often too wide as too narrow."], "caution": "Some of these results are doubtful; see the notes after them.", "values": {"magnetic_order": "antiferromagnetic", "kind_of_order_is_decided_in_this_method": true, "net_moment_μB_per_formula_unit": 0.0, "site_moments_μB": {"Mn": [2.69, -2.69], "O2": [0.05, -0.05]}, "list_of_orders": [{"order": "the ground state's order (spins opposed in none of the Mn–Mn pairs at 2.96 Å, all at 5.28 Å and all at 5.56 Å)", "energy_meV_per_magnetic_atom": -3.1}, {"order": "spins opposed in none of the Mn–Mn pairs at 2.96 Å, all at 5.28 Å and half at 5.56 Å", "energy_meV_per_magnetic_atom": -3.0}, {"order": "spins opposed in none of the Mn–Mn pairs at 2.96 Å, all at 5.28 Å and none at 5.56 Å", "energy_meV_per_magnetic_atom": -2.9}, {"order": "spins opposed in none of the Mn–Mn pairs at 2.96 Å, none at 5.28 Å and all at 5.56 Å", "energy_meV_per_magnetic_atom": -0.3}, {"order": "parallel spins", "energy_meV_per_magnetic_atom": 0}, {"order": "spins opposed in all of the Mn–Mn pairs at 2.96 Å, all at 5.28 Å and none at 5.56 Å", "energy_meV_per_magnetic_atom": 20}]}, "structure": {"cell": {"a": 5.282, "b": 2.959, "c": 5.562, "beta": 108.98}, "sites": [["Na", "1a", 0, 0, 0], ["Na", "1e", 0.5, 0.5, 0], ["Zn", "1f", 0, 0.5, 0.5], ["Mn", "1g", 0.5, 0, 0.5], ["O", "2m", 0.2593, 0, 0.6949], ["O", "2n", 0.2923, 0.5, 0.2989]], "relaxed_in": "r²SCAN+U (U = 1.7 eV on Mn)", "starting_structure": "a calculated one from the Alexandria database"}, "ground_state": {"method": "r²SCAN+U", "program": "dft", "energy_above_hull_meV_per_atom": 26}, "notes_on_the_results": {"notes": ["By their coarse meshes of k-points, the list's energies can be several meV off.", "Spins are parallel out to 2.96 Å, and opposed in all of the Mn–Mn pairs at 5.28 Å and in all at 5.56 Å. The spins form alternating (1 0 −1) layers, 4.4 Å apart.", "This is the lowest state found from 11 collinear starts. The list's distances and energies, per Mn, are from rougher runs with fewer k-points, on the structure relaxed from parallel spins. With the full k-points, and relaxed only where that promised a gain, this state lies 3.1 meV per Mn below parallel spins. Relaxing this order promised next to no gain, so its structure is the one to which the parallel start relaxed. The list leaves out further states, from +6.2 up."]}}